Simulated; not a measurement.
{"formula": "Zr2ON2", "space_group": "P1", "property": "orbital make-up of the electronic states", "method": {"name": "r²SCAN, with Löwdin's projections of the states", "program": "our DFT code", "known_error": "In our tests on 61 crystals, our DFT code and VASP agreed within 0.05 eV on a centre and 1 point on a share nine times in ten, but another choice of orbitals often changes a share by 10 to 60% of itself, and typically moves a centre by 0.1 eV, or by 0.3 for an early metal's d and 0.7 for a metal's p."}, "notes": ["Our DFT code projects the states on free atoms' orbitals, made orthogonal by Löwdin's method, and our own script averages over energy, so counts and shares are approximate.", "A shell's centre is the mean energy of the middle 80% of its filled states, over all its element's atoms, and its marks are the means around their 10% and 90% points. Its count includes its share of the bonds, so a formally empty shell has one too.", "What a shell has below the lowest energy that is counted, as in the 2s bands of N, O and F, is left out, so its count can be short.", "Energies are from the valence-band top, and states are counted down to −12 eV. A shell may have gaps between its marks, so its centre is a mean and needn't be a level. Weight in a distant band can pull a mark far out, and the centre too.", "The shares of the highest filled and the lowest empty state are means over any states that are degenerate with them. Those within 0.3 eV can differ, since a flatter band nearby can outweigh that state.", "The rest of the states lies in shells that aren't named, such as most elements' outer s, or in no orbital, as between the atoms. Most metals' empty p shells aren't projected on, so their neighbours' counts and shares take in part of that weight.", "The remaining notes are on the crystal's structure and ground state.", "The gap in r²SCAN is typically 20 to 30% too narrow, by our tests."], "caution": "The crystal's structure or ground state is in some doubt; see the notes after the results.", "structure": {"cell": {"a": 8.763, "b": 8.788, "c": 8.795, "alpha": 109.5, "beta": 109.29, "gamma": 109.51}, "sites": [["Zr", "1a", 0, 0, 0], ["Zr", "1a", 0.002, 0.4952, 0.5029], ["Zr", "1a", 0.0399, 0.7778, 0.3291], ["Zr", "1a", 0.2203, 0.7395, 0.0376], ["Zr", "1a", 0.2459, 0.0341, 0.7829], ["Zr", "1a", 0.2531, 0.5277, 0.2779], ["Zr", "1a", 0.2827, 0.3107, 0.5378], ["Zr", "1a", 0.4676, 0.288, 0.2529], ["Zr", "1a", 0.4974, 0.0606, 0.5712], ["Zr", "1a", 0.5077, 0.5575, 0.0726], ["Zr", "1a", 0.5465, 0.7755, 0.821], ["Zr", "1a", 0.7257, 0.2509, 0.0369], ["Zr", "1a", 0.7554, 0.5294, 0.7891], ["Zr", "1a", 0.7674, 0.029, 0.2883], ["Zr", "1a", 0.7925, 0.8126, 0.5381], ["Zr", "1a", 0.9731, 0.2874, 0.7567], ["O", "1a", 0.2639, 0.9915, 0.024], ["O", "1a", 0.2871, 0.581, 0.5633], ["O", "1a", 0.4755, 0.9743, 0.7674], ["O", "1a", 0.4808, 0.8088, 0.0516], ["O", "1a", 0.5341, 0.2907, 0.5153], ["O", "1a", 0.7087, 0.0187, 0.5115], ["O", "1a", 0.7177, 0.2673, 0.3068], ["O", "1a", 0.9828, 0.7674, 0.058], ["N", "1a", 0.0173, 0.7601, 0.562], ["N", "1a", 0.0239, 0.2574, 0.5221], ["N", "1a", 0.0281, 0.0765, 0.8017], ["N", "1a", 0.2131, 0.2559, 0.258], ["N", "1a", 0.2237, 0.4871, 0.0161], ["N", "1a", 0.2514, 0.0681, 0.5553], ["N", "1a", 0.3017, 0.8035, 0.3201], ["N", "1a", 0.4954, 0.2976, 0.0183], ["N", "1a", 0.5122, 0.5191, 0.8178], ["N", "1a", 0.5281, 0.5617, 0.3354], ["N", "1a", 0.742, 0.7558, 0.7438], ["N", "1a", 0.7595, 0.2963, 0.8268], ["N", "1a", 0.7892, 0.7943, 0.2727], ["N", "1a", 0.7936, 0.0396, 0.0587], ["N", "1a", 0.9803, 0.494, 0.2456], ["N", "1a", 0.9938, 0.5454, 0.757]], "relaxed_in": "r²SCAN", "starting_structure": "a calculated one from the Materials Project"}, "values": {"filled_shells": {"Zr 4d": {"electrons_per_atom": 1.9, "centre_eV": -3.21, "lower_mark_eV": -4.9, "upper_mark_eV": -1.2}, "O 2p": {"electrons_per_atom": 4.9, "centre_eV": -3.98, "lower_mark_eV": -5.1, "upper_mark_eV": -1.7}, "N 2p": {"electrons_per_atom": 4.2, "centre_eV": -2.11, "lower_mark_eV": -4.0, "upper_mark_eV": -0.6}}, "shares_within_0.3_eV_of_the_valence_band_top_percent": {"N 2p": 81, "Zr 4d": 10, "O 2p": 5, "the rest": 4}, "shares_within_0.3_eV_of_the_conduction_band_bottom_percent": {"Zr 4d": 90, "N 2p": 6, "O 2p": 2, "the rest": 2}, "shares_of_the_highest_filled_state_percent": {"N 2p": 85, "Zr 4d": 8, "O 2p": 3, "the rest": 4}, "shares_of_the_lowest_empty_state_percent": {"Zr 4d": 92, "N 2p": 5, "O 2p": 1, "the rest": 2}}, "ground_state": {"method": "r²SCAN", "program": "our DFT code", "energy_above_hull_meV_per_atom": 6, "magnetic_order": "none"}, "notes_on_the_results": {"notes": ["The remaining notes are on the crystal's structure and ground state.", "The crystal lies 6 meV per atom above another structure of this formula, one from the Materials Project in space group P1 too but with its atoms arranged differently."]}, "run_times": {"this_property": ["Our DFT code, r²SCAN single point with density of states (40 atoms, 4×4×4 k-mesh, 8×8×8 k-mesh for the density of states): 12 min on 16 vCPUs (Intel Xeon)."]}}